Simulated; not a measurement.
{"material": "amorphous Hf₀.₇Si₀.₃O₁.₄₅N₀.₃₆ on 4H-SiC", "family": "amorphous insulators on GaN and silicon carbide", "design": {"channel": "4H-SiC", "host": "Hf", "guest": "Si", "share": 0.3, "nitrogen": 0.2}, "what": "band alignment of amorphous Hf₀.₇Si₀.₃O₁.₄₅N₀.₃₆ on 4H-SiC(0001)", "method": "The line-up is the mean of 10 stacks in r²SCAN, and the insulator's edges are the median of 6 vibrating cells in dielectric-dependent PBE0. All were quenched with the learned potential PET-MAD. The channel's edges are HSE06's, with spin–orbit coupling. The code is our DFT code, but for the channel's lattice and spin–orbit shift and the permittivity, which are VASP's. The interfaces are abrupt, with no interlayer. A stack has a gap if r²SCAN gives it over 0.3 eV at its one k-point. The others are averaged in, and the barriers are unsound if they are the majority. The optical permittivity is from r²SCAN in VASP.", "check_against_measurements": {"summary": "Barriers for holes were compared with 18 photoemission values from three groups, mostly of simple oxides on GaN. A change of insulator within one group's values was 0.63 eV off, against 1.03 eV for predicting no change, but among the metal oxides alone it was hardly better than predicting no change. Barriers for electrons failed the same check (1.6 eV off, no better than no change), and oxynitrides, the interface's own dipole and the other properties are unchecked.", "properties": {"barrier for holes": {"bar": "missed, with an error in a change of 0.63 eV, where 0.5 was allowed and predicting no change gives 1.03", "least_change_taken_as_resolved": "0.65 eV"}}, "failed": {"barrier for electrons": "an error in a change of 1.63 eV, against a bar of 0.50 and 1.60 for predicting no change"}}, "known_limit": "Against 12 measured cases on GaN and SiC, ten of this method's conduction edges were within about 0.8 eV, as often high as low. MgO's was about 3 eV too low, and that of an oxide of Al and Ti 1.5 eV too high. So a change in the barrier for electrons between insulators was no better than predicting none.", "caveats": ["By our own rule, a cell is partly crystallised if its cations' strongest Bragg peak is over half a perfect crystal's. Glassy ones have 0.15 to 0.4 of it, and some lie between.", "The hybrid's gaps of these glasses can miss those of real films by about 2 eV either way. Silica's is 9.9 eV against a measured 8.9 (Afanas'ev and Stesmans, 2000), and MgO's barriers on GaN are 2.3 eV for holes and 0.1 for electrons, against a measured 1.2 and 2.8 (Supardan and colleagues, 2019)."], "against_photoemission": "This very pair wasn't compared. In the check's HfO₂ on 4H-SiC, the insulator's conduction edge over the channel's valence edge is 0.23 eV above one group's measured value, and the barrier for holes is 0.57 eV above one group's measured value. Nitrogen moves the valence edge, and this design may miss by another amount.", "percent_of_stacks_with_a_gap": 100.0, "channel_gap_ev": 3.137, "values": {"electron_barrier_ev": 0.972, "hole_barrier_ev": 1.161, "insulator_gap_ev": 5.27, "density_g_cm3": 7.273, "optical_permittivity": 4.013}, "standard_errors_of_sampling": {"electron_barrier_ev": 0.112, "hole_barrier_ev": 0.101, "insulator_gap_ev": 0.143, "density_g_cm3": 0.105, "optical_permittivity": 0.07}, "partly_crystallised_but_counted_with_the_rest": {"stacks": "0 of 10", "cells_of_the_glass": "0 of 6"}, "definitions": "The barrier for holes is the channel's valence edge less the insulator's, and that for electrons is the insulator's conduction edge less the channel's. By our own rule, the glass's valence edge passes over one filled level for every 20 anions, which in oxides usually puts it 0.2 to 0.7 eV under the highest, and with nitrogen can put it further. Its conduction edge passes over up to as many empty levels that are spread over fewer than ten atoms.", "run_times": ["r²SCAN and HSE06 on the channel's crystal in our DFT code (8 atoms): 8 s on 16 vCPUs (Intel Xeon).", "melt, quench and vibrations of the glass with PET-MAD, 6 runs (104 atoms): 2,120 to 2,513 s each on 4 vCPUs (AMD EPYC).", "r²SCAN relaxation of the glass in our DFT code, 6 runs (104 atoms): 270 to 1,382 s each on 16 vCPUs (Intel Xeon).", "levels of the glass in our DFT code, once with HSE06 and twice with dielectric-dependent PBE0, 6 runs (104 atoms): 652 to 1,276 s each on 16 vCPUs (Intel Xeon).", "melt and quench of the insulator on the channel with PET-MAD, 10 runs (283 atoms): 1,268 to 1,896 s each on 16 vCPUs (AMD EPYC).", "r²SCAN relaxation of the stack in our DFT code, 10 runs (379 atoms): 259 to 612 s each on 16 vCPUs (Intel Xeon)."]}